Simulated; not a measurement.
{"formula": "ZnTe", "space_group": "F-43m", "property": "self-trapping of a carrier as a small polaron", "of": {"carrier": "electron"}, "method": {"name": "r²SCAN+rVV10 supercell at one k-point, searched from several distortions in PBEsol, with the carrier's self-interaction avoided by taking its energy from an orbital of the distorted, neutral cell and its forces from a run with a twentieth of it", "program": "VASP 6.6.1, with our DFT code for the permittivities", "known_error": "In 34 cases in oxides and halides, of which only three were free holes, it agreed with measurement on whether a carrier traps itself."}, "notes": ["A starting distortion around a single atom was calculated for Zn, and for no other element.", "The values leave out spin–orbit coupling.", "The remaining notes are on the crystal's structure and ground state.", "The gap in r²SCAN+rVV10 is typically 20 to 30% too narrow, by our tests.", "With spin–orbit coupling a gap in r²SCAN+rVV10 is usually too narrow, so it needn't be nearer the real one than the gap without."], "structure": {"cell": {"a": 6.082}, "sites": [["Zn", "4a", 0, 0, 0], ["Te", "4c", 0.25, 0.25, 0.25]], "relaxed_in": "r²SCAN+rVV10", "starting_structure": "a calculated one from the Materials Project"}, "values": {"trapping_energy_eV": 0.0}, "ground_state": {"method": "r²SCAN+rVV10", "program": "our DFT code", "energy_above_hull_meV_per_atom": 0, "magnetic_order": "none"}, "notes_on_the_results": {"notes": ["The supercell has 54 atoms, and its images lie 12.9 Å apart. In that cell, at one mean-value k-point, away from Γ, VASP relaxed two starting distortions with PBEsol, in which none bound the electron, and then the likeliest of them with r²SCAN+rVV10. In r²SCAN+rVV10, at that k-point, the undistorted cell's lowest empty orbital is 57% on Zn and 43% on Te, counting only what lies within spheres about the atoms, which would miss much of it if it is s-like.", "No self-trapped electron was found. From the likeliest starting structure it spread too far to count as localised in both functionals, even when the forces that it exerts on the atoms were artificially increased. So the trapping energy is given as 0. A large polaron, wider than the cell, isn't ruled out.", "The remaining notes are on the crystal's structure and ground state.", "The crystal's relaxation began in space group P3_1 with 6 atoms in the primitive cell, and ended within 0.03 Å of the higher symmetry of space group F-43m."]}, "run_times": {"this_property": ["Our DFT code, r²SCAN single point, 2 runs (2 atoms): 4 s (6×6×6 k-mesh) and 6 s (9×9×9 k-mesh) on 4 vCPUs.", "Our DFT code, r²SCAN single point with band energies, 2 runs (2 atoms, 6×6×6 k-mesh): 6 s (bands at 9 k-points) and 7 s (bands at 45 k-points) on 4 vCPUs (AMD EPYC).", "Our DFT code, r²SCAN DFPT Γ-point phonons, permittivity and Born charges with their ground state (2 atoms, 7×7×7 k-mesh, further k-points of its own for the field's response): 16 s on 4 vCPUs (AMD EPYC).", "pydefect, finite-size charge corrections: 2 s on 4 vCPUs (Intel Xeon)."]}}